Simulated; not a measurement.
{"formula": "MnP3O9", "space_group": "Pccn", "property": "relaxed structure and formation energy", "method": {"name": "r²SCAN+U (U = 1.7 eV on Mn)", "program": "dft", "known_error": "On oxides and halides with a U in our tests, it missed measured formation enthalpies by 0.03 eV per atom and volumes by 1% on average. Its competing phases and elements may have used any of our builds. Put on one zero, their energies agreed within 0.13 meV per atom in nine of ten, but about one magnetic run in fifty ended in another state."}, "notes": ["A learned potential took the relaxation's first steps, and DFT finished it. No distortion of lower symmetry was looked for, except any that an order of spins or orbitals brings, so the crystal may be unstable against one.", "The hull is built from a list of measured and predicted phases of these elements, in the same method. Most of those were relaxed by a learned potential and then loosely by DFT, which in a few left the potential's cell as it was.", "The energies of the metals with a U, and of O₂, F₂ and Cl₂, each have a shift that is fitted to measured formation enthalpies.", "A label such as P1 counts that element's sites, in the structure's order.", "The formation energy is relative to Mn's fitted energy, black P (measured enthalpies usually start from red P or else from white P, which lies higher) and O₂'s fitted energy.", "In our tests on oxides, the gap in r²SCAN with a U missed measured ones by 0.5 eV on average, and was about as often too wide as too narrow.", "r²SCAN+U can choose the wrong magnetic order, or give one to a crystal that really has none."], "caution": "Some of these results are doubtful; see the notes after them.", "structure": {"cell": {"a": 6.407, "b": 10.729, "c": 9.71}, "sites": [["Mn", "4a", 0, 0, 0], ["P", "4c", 0.25, 0.25, 0.0834], ["P", "8e", 0.1333, 0.6357, 0.7855], ["O", "4d", 0.25, 0.75, 0.2119], ["O", "8e", 0.0932, 0.1925, 0.6903], ["O", "8e", 0.1095, 0.5338, 0.6809], ["O", "8e", 0.1518, 0.1525, 0.995], ["O", "8e", 0.2345, 0.6016, 0.9167]], "relaxed_in": "r²SCAN+U (U = 1.7 eV on Mn)", "before_relaxation": {"source": "a calculated one from the Open Quantum Materials Database", "space_group": "Pccn", "cell": {"a": 6.364, "b": 10.621, "c": 9.546}, "sites": [["Mn", "4a", 0, 0, 0], ["P", "4c", 0.25, 0.25, 0.0784], ["P", "8e", 0.1346, 0.6339, 0.7901], ["O", "4d", 0.25, 0.75, 0.2121], ["O", "8e", 0.0956, 0.1903, 0.6885], ["O", "8e", 0.114, 0.5267, 0.6876], ["O", "8e", 0.1499, 0.1535, 0.9852], ["O", "8e", 0.2334, 0.604, 0.9269]]}}, "values": {"formation_energy_eV_per_atom": -2.347, "energy_above_hull_meV_per_atom": 0, "band_gap_eV": 1.51, "gap_is_direct": true, "least_direct_gap_eV": 1.51, "density_g_per_cm3": 2.9, "volume_Å3_per_atom": 12.83, "magnetic_order": "antiferromagnetic", "kind_of_order_is_decided_in_this_method": true, "net_moment_μB_per_formula_unit": 0.0, "dimensions_of_bonding": 3, "is_polar": false, "nearest_neighbours_Å": {"P–O": 1.48, "Mn–O": 1.9}, "neighbours": {"Mn": "6 O (2 at 1.90, 2 at 1.93 and 2 at 2.18 Å) [MnO₆ octahedron, uneven bonds]", "P1 and P2": "4 O at 1.48 to 1.60 Å", "O1 and O2": "2 P at 1.57 to 1.60 Å (127 to 146° apart)", "O3 and O4": "1 P at 1.49 to 1.50 Å and 1 Mn at 1.90 to 1.93 Å (P–O–Mn 142 to 143°)", "O5": "1 P at 1.48 Å and 1 Mn at 2.18 Å (P–O–Mn 142°)"}, "lowest_mixture_of_other_formulas": [{"formula": "Mn2P5O16", "space_group": "P2/c", "share_of_atoms": 0.59, "formation_energy_eV_per_atom": -2.291, "structure_is_from": "the Materials Project"}, {"formula": "MnP4O11", "space_group": "P2_1/c", "share_of_atoms": 0.41, "formation_energy_eV_per_atom": -2.353, "structure_is_from": "the Materials Project"}], "energy_above_that_mixture_meV_per_atom": -31}, "measured": ["Measured: volume 12.66 Å³/atom (diffraction)."], "notes_on_the_results": {"notes": ["Through its 6 O, Mn shares corners with 6 P. Through its 4 O, each P shares corners with 2 Mn and 2 P (P–O–P 127 to 146°).", "Another structure of this formula, one from the Materials Project in space group Cc, lies 3 meV per atom above the crystal, which counts as a tie, and its volume is about 5% smaller.", "The relaxed crystal is itself among the listed phases, one from the Materials Project, and the Materials Project or the COD lists a sample in its space group.", "Occupations of the d shells' natural orbitals, out of 1 for each spin, with U = 1.7 eV on Mn: Mn, majority 0.99 × 3, 0.98, 0.39 and minority 0.22, 0.13, 0.07, 0.06 × 2.", "The electrons with a U may settle in several states, and this is the lowest that a search found in this cell.", "The band gap is direct, at Γ."]}, "run_times": {"relaxation_and_ground_state": ["The learned potential PET-OMat, first guess at the structure, which DFT may not use (52 atoms): 18 s on 4 vCPUs (AMD EPYC).", "r²SCAN+U single point, 20 runs (spin-polarised): from 9 s (52 atoms, 16 k-points, light settings) to 38 s (52 atoms, 60 k-points) on 16 vCPUs (AMD EPYC), summing to 7.5 min.", "r²SCAN+U search for the lowest filling of the orbitals, 2 runs (52 atoms, 4 k-points, spin-polarised, light settings): 36 to 37 s each on 4 vCPUs (AMD EPYC).", "r²SCAN+U relaxation (52 atoms, 16 k-points, spin-polarised, 8 steps): 44 s on 16 vCPUs (AMD EPYC).", "r²SCAN+U single point with band energies, 6 runs (52 atoms, 60 k-points, spin-polarised): from 31 s (bands at 5 k-points) to 80 s (bands at 68 k-points) on 16 vCPUs (AMD EPYC), summing to 4.7 min.", "Together these used 3.5 vCPU-hours."]}}